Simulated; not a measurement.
{"formula": "SrV2O6", "space_group": "C2/m", "property": "point defect", "of": {"defect": "interstitial O"}, "method": {"name": "HSE06 supercell at one k-point, with the atoms held where r²SCAN left them after a search in PBEsol, and corrected for its size", "program": "VASP 6.6.1, with our DFT code for the band gap and the permittivities, and pydefect 0.10.1 for the correction"}, "notes": ["Charges from +4 to −2 were calculated, in a supercell of 72 atoms whose images lie 9.8 Å apart. There, at one mean-value k-point, away from Γ, VASP relaxed 25 defect structures with PBEsol, and then, with r²SCAN, the best at each charge that the defect held. A relaxation stops, often at its first step in the second functional, once it is predicted to gain under 4 meV more in the first or 8 meV in the second, and that gain is counted. One that runs out of steps may have up to 50 meV left. The size correction (after Kumagai and Oba) uses a static permittivity of 9 to 32 by axis.", "Each charge's spin was chosen at a k-point that splits degenerate levels, and in PBEsol unless another came close there, so a higher one may be the true one. Only its likeliest places were calculated, so a lower one may have been missed. Only the nearest neighbours are listed, so longer bonds may be left out.", "In such a compound of V, HSE06's gap may be too wide as well as too narrow, and the levels' depths err with it.", "The remaining notes are on the crystal's structure and ground state.", "In our tests on thirteen oxides of pentavalent V, the gap in r²SCAN was from 13% narrower than the measured one to 30% wider, and more often wider."], "caution": "Some of these results are doubtful; see the notes after them.", "structure": {"cell": {"a": 9.298, "b": 3.635, "c": 7.397, "beta": 109.35}, "sites": [["Sr", "2a", 0, 0, 0], ["V", "4i", 0.1858, 0, 0.6307], ["O", "4i", 0.0244, 0, 0.6794], ["O", "4i", 0.3019, 0, 0.4355], ["O", "4i", 0.3184, 0, 0.8488]], "relaxed_in": "r²SCAN", "starting_structure": "a calculated one from the Alexandria database"}, "values": {"host_band_gap_eV": 4.0, "stable_charges": null, "transition_levels": [{"charges": "+3/+2", "above_valence_band_eV": null, "below_conduction_band_eV": null}, {"charges": "+2/+1", "above_valence_band_eV": null, "below_conduction_band_eV": null}, {"charges": "+1/0", "above_valence_band_eV": 1.61, "below_conduction_band_eV": 2.38}, {"charges": "0/-2", "above_valence_band_eV": 2.87, "below_conduction_band_eV": 1.13}]}, "ground_state": {"method": "r²SCAN", "program": "our DFT code", "energy_above_hull_meV_per_atom": 33, "magnetic_order": "none"}, "notes_on_the_results": {"notes": ["The perfect crystal gains by a distortion that a defect or a carrier set off in another calculation, so it is probably unstable at 0 K, and these numbers are for the undistorted form.", "VASP then ran HSE06 on seven of the defect's structures and on the perfect cell, with the atoms held. Those are the states that were stable in r²SCAN or might become so, and the hybrid hasn't tested any other charge. The valence-band top is the perfect cell's highest level, moved by r²SCAN's step from its k-point to the true top, and the gap of 4.0 eV is HSE06's by our DFT code.", "The study in r²SCAN has these doubts. The closed shell at a charge of +2 came out unstable beside a stable open one, from whose structure it wasn't started. So a lower form or spin of it may have been missed, and its energy and levels aren't settled. The hybrid ran only on its structures, so a level beside a charge of +2 isn't settled here either.", "As the Fermi level rises through the gap, the defect's charge seems to go from +3 to +2, then +1, then 0, then −2. (+3/+2) isn't settled, and came out 0.99 eV above the valence-band top and 3.01 eV below the conduction-band bottom. (+2/+1) isn't settled, and came out 1.03 eV above the valence-band top and 2.97 eV below the conduction-band bottom. (+1/0) lies 1.61 eV above the valence-band top and 2.38 eV below the conduction-band bottom. (0/−2) lies 2.87 eV above the valence-band top and 1.13 eV below the conduction-band bottom. It takes more than one electron at once (negative U), and there the charge −1 lies 0.65 eV higher.", "Counting from the valence-band top, the study from r²SCAN's energies, in the same gap, has (+3/+1) at 0.92 eV; (+1/0) at 1.54 eV; (0/−2) at 2.81 eV. Not all of that study's levels are settled.", "At a charge of −2, it has 1 V at 1.67 Å and 1 Sr at 2.40 Å, and one V atom has moved 0.9 Å towards it. At a charge of 0, it has 1 O at 1.46 Å, and one O atom has moved 0.8 Å away from it. At a charge of +1, with one unpaired electron and 88% of the atoms' spin on two O, it has 1 O at 1.32 Å, and one O atom has moved 0.8 Å off its site. At a charge of +2, it has 2 O at 1.46 Å, and 3 O atoms have moved 0.6 to 0.8 Å off their sites. At a charge of +3, with one unpaired electron and 96% of the atoms' spin on three O, it has 2 O at 1.37 Å, and one O atom has moved 1.2 Å towards it.", "At a charge of +3, HSE06 leaves a force of 1.6 eV/Å, net of any in the perfect cell, on an atom, so that state might gain up to some tenths of an eV by relaxing.", "At a charge of +4 and +3 at least one starting structure didn't settle, or rearranged the whole cell, and is left out. Not every starting structure settled in the search for a distortion that traps a hole at a charge of −2, so a lower state at a charge of −1 may have been missed.", "The remaining notes are on the crystal's structure and ground state.", "The crystal lies 33 meV per atom above another structure of this formula, a measured one (COD 1540209) in space group Pnma."], "on_the_method": {"known_error": "This sort of defect wasn't checked systematically, but donors' levels deeper than 0.1 eV were 0.3 eV from measured ones on average, and anion vacancies' 0.5 eV."}}, "run_times": {"this_property": ["Our DFT code, r²SCAN single point (9 atoms, 100 k-points): 10 s on 4 vCPUs (Intel Xeon).", "Our DFT code, HSE06 single point with band energies (9 atoms, 100 k-points, bands at 2 k-points): 44 s on 16 vCPUs (AMD EPYC).", "Our DFT code, r²SCAN single point with band energies (9 atoms, 192 k-points, bands at 4 k-points): 12 s on 4 vCPUs (Intel Xeon).", "Our DFT code, r²SCAN DFPT Γ-point phonons, permittivity and Born charges with their ground state (9 atoms, 120 k-points, further k-points of its own for the field's response): 17 s on 16 vCPUs (AMD EPYC).", "pydefect, finite-size charge corrections, 43 runs: 2 to 6 s each on 4 vCPUs, summing to 1.9 min.", "Its runs, timed or not, include those on the perfect crystal, and the semilocal search for the defect's structures."]}}